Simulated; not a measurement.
{"formula": "Sc2CS", "space_group": "R-3m", "property": "orbital make-up of the electronic states", "method": {"name": "r²SCAN, with Löwdin's projections of the states", "program": "our DFT code", "known_error": "In our tests on 61 crystals, our DFT code and VASP agreed within 0.05 eV on a centre and 1 point on a share nine times in ten, but another choice of orbitals often changes a share by 10 to 60% of itself, and typically moves a centre by 0.1 eV, or by 0.3 for an early metal's d and 0.7 for a metal's p."}, "notes": ["Our DFT code projects the states on free atoms' orbitals, made orthogonal by Löwdin's method, and our own script averages over energy, so counts and shares are approximate.", "A shell's centre is the mean energy of the middle 80% of its filled states, over all its element's atoms, and its marks are the means around their 10% and 90% points. Its count includes its share of the bonds, so a formally empty shell has one too.", "Energies are from the Fermi level, and states are counted down to −17 eV. A shell may have gaps between its marks, so its centre is a mean and needn't be a level. Weight in a distant band can pull a mark far out, and the centre too.", "Densities of states are of both spins, and are converged to about 5%, except beside narrow peaks and in dips. Those at the Fermi level are averaged over about 0.1 eV, so beside a steep edge they take in its tail.", "The rest of the states lies in shells that aren't named, such as most elements' outer s, or in no orbital, as between the atoms. Most metals' empty p shells aren't projected on, so their neighbours' counts and shares take in part of that weight.", "The d shell of Sc is wide enough to take in part of the neighbours' states, so its weight in the filled states and at the Fermi level can be too high."], "caution": "The crystal's structure or ground state is in some doubt; see the notes after the results.", "structure": {"cell": {"a": 3.452, "c": 17.735}, "sites": [["Sc", "6c", 0, 0, 0.2643], ["C", "3a", 0, 0, 0], ["S", "3b", 0, 0, 0.5]], "relaxed_in": "r²SCAN", "starting_structure": "a calculated one from the Alexandria database"}, "values": {"filled_shells": {"Sc 3d": {"electrons_per_atom": 1.7, "centre_eV": null, "lower_mark_eV": null, "upper_mark_eV": -1.0}, "C 2p": {"electrons_per_atom": 3.5, "centre_eV": -1.55, "lower_mark_eV": -2.9, "upper_mark_eV": -0.9}, "S 3p": {"electrons_per_atom": 4.8, "centre_eV": -3.86, "lower_mark_eV": -5.2, "upper_mark_eV": -2.0}}, "states_at_the_fermi_level_per_eV_per_atom": 0.028, "mean_states_per_eV_per_atom_in_ranges_from_the_fermi_level": {"−1.5 to 0 eV": 0.61, "−0.3 to 0 eV": 0.029, "0 to 0.3 eV": 0.036, "0 to 1.5 eV": 0.16}, "shares_at_the_fermi_level_percent": {"Sc 3d": 58, "C 2p": 22, "S 3p": 17, "the rest": 3}, "states_at_the_fermi_level_per_eV_per_atom_of_its_element": {"Sc 3d": 0.032, "C 2p": 0.024, "S 3p": 0.019}}, "ground_state": {"method": "r²SCAN", "program": "our DFT code", "energy_above_hull_meV_per_atom": 0, "magnetic_order": "none"}, "notes_on_the_results": {"notes": ["Part of Sc 3d lies far down, among the s bands, which pull its lower mark down to −8.7 eV, and can pull its centre too, which comes out at −2.75 eV, so neither is given as a value.", "Within 1.5 eV of the Fermi level the density of states, per eV and atom and averaged over about 0.1 eV, is highest (1.56) at −1.10 eV. It stays above half of that from −1.53 to −0.93 eV, which reaches beyond those 1.5 eV. Within 1.5 eV of the Fermi level it is lowest (0.021) at −0.05 eV.", "The remaining notes are on the crystal's structure and ground state.", "The ground state's bands, in r²SCAN, touch or overlap only slightly, and that functional can close a real gap."]}, "run_times": {"this_property": ["Our DFT code, r²SCAN single point with density of states (4 atoms, 12×12×12 k-mesh, 22×22×22 k-mesh for the density of states): 10 s on 16 vCPUs (AMD EPYC)."]}}